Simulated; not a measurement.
{"formula": "KCaPrCl6", "space_group": "P-31c", "property": "band gap", "method": {"name": "HSE06, without phonons or spin–orbit coupling", "program": "our DFT code"}, "notes": ["HSE06's band edges were sought on its k-mesh, at points where the ground state's bands lie at or near their edges, and where its own levels pointed to a narrower gap. So a place that symmetry doesn't fix is usually taken from those bands, and is only rough.", "Real 4f levels can lie within the gap, and absorb light below it.", "Coordinates of k are in the reciprocal axes of the conventional cell.", "The remaining notes are on the crystal's structure and ground state.", "Pr is calculated as trivalent, with its 4f electrons held in the core, so their moment and levels are left out. Its PAW file is pslibrary's, regenerated with an added f projector that was set by agreement with VASP."], "values": {"band_gap_eV": 6.36, "gap_type": "indirect", "valence_top_at": "Γ", "conduction_bottom_at": "M", "least_direct_gap_eV": 6.44, "least_direct_gap_at": "near k = (0.44, 0, 0)"}, "structure": {"cell": {"a": 7.191, "c": 12.736}, "sites": [["K", "2b", 0, 0, 0], ["Ca", "2c", "1/3", "2/3", 0.25], ["Pr", "2d", "2/3", "1/3", 0.25], ["Cl", "12i", 0.0043, 0.3673, 0.1307]], "relaxed_in": "r²SCAN+rVV10", "starting_structure": "a calculated one from the Alexandria database"}, "ground_state": {"method": "r²SCAN+rVV10", "program": "our DFT code", "energy_above_hull_meV_per_atom": 68, "band_gap_eV": 5.47, "magnetic_order_without_4f_moments": "none"}, "notes_on_the_results": {"on_the_method": {"known_error": "In our tests on 19 halides to which it gave over 6 eV, HSE06 was 2 eV narrower than the measured gap on average."}}, "run_times": {"this_property": ["Our DFT code, HSE06 single point with band energies (18 atoms, 12 k-points, bands at 4 k-points): 1.8 min on 16 vCPUs (Intel Xeon)."]}}